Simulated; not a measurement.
{"formula": "Sr4Th3ZrN8", "space_group": "R-3m", "property": "spin–orbit splittings at the band edges", "method": {"name": "r²SCAN with spin–orbit coupling", "program": "dft", "known_error": "In our tests on 11 semiconductors with no atom heavier than tellurium, r²SCAN's split-off energies were typically 5% under the measured ones (in Carrier and Wei, arXiv:cond-mat/0403409), while its gaps are usually too narrow, and its spin splittings have had only one test against measurement (Sakano et al., arXiv:1205.3005)."}, "notes": ["The bands, and so the gap, were made self-consistent with spin–orbit coupling, with no atom moved.", "The crystal has an inversion, which with time reversal keeps every level twofold, so no band's spins are split.", "The remaining notes are on the crystal's structure and ground state.", "With spin–orbit coupling a gap in r²SCAN is usually too narrow, so it needn't be nearer the real one than the gap without."], "structure": {"cell": {"a": 7.282, "c": 18.12}, "sites": [["Sr", "3a", 0, 0, 0], ["Sr", "9e", 0.5, 0, 0], ["Th", "9d", 0.5, 0, 0.5], ["Zr", "3b", 0, 0, 0.5], ["N", "6c", 0, 0, 0.2371], ["N", "18h", 0.1591, 0.8409, 0.5688]], "relaxed_in": "r²SCAN", "starting_structure": "a calculated one from the Alexandria database"}, "values": {"r²SCAN_gap_without_the_coupling_eV": 0.83, "r²SCAN_gap_with_the_coupling_eV": 0.51, "valence_top_at": "Γ", "conduction_bottom_at": "Γ", "valence_spin_splitting_meV": 0, "valence_spin_splitting_coefficient_α_eV_Å": 0, "conduction_spin_splitting_meV": 0, "conduction_spin_splitting_coefficient_α_eV_Å": 0}, "ground_state": {"method": "r²SCAN", "program": "dft", "energy_above_hull_meV_per_atom": 38, "magnetic_order": "none"}, "notes_on_the_results": {"notes": ["Without the coupling, the valence edge at Γ has three levels within 64 meV. With it, the second pair of levels there lies 234 meV lower than the first, and the third 380 meV lower. The closest fit to one threefold level has a split-off energy of 260 meV. That doesn't count as a value, since the fit misses one of the levels by 98 meV.", "Without the coupling, the conduction edge at Γ has three levels within 78 meV. With it, the second pair of levels there lies under 1 meV higher than the first, and the third 83 meV higher. The closest fit to one threefold level has a split-off energy of under 1 meV. That doesn't count as a value, since they may be unrelated f levels of Th.", "The remaining notes are on the crystal's structure and ground state.", "At its size, the gap in r²SCAN is typically 20 to 40% too narrow, by our tests, and can be under half the real one."]}, "run_times": {"this_property": ["r²SCAN+SOC single point with band energies (16 atoms, 4×4×4 k-mesh, with a search for the band edges over many further k-points): 11 s on 16 vCPUs (Intel Xeon)."]}}